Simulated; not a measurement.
{"material": "KNbO₃/BiGa₀.₇₅In₀.₂₅O₃ on BiGa₀.₇₅In₀.₂₅O₃(001)", "family": "junctions of perovskite oxides", "design": {"substrate": "BiGa0.75In0.25O3", "face": "001", "first": "KNbO3", "second": "BiGa0.75In0.25O3"}, "junction": "KNbO₃/BiGa₀.₇₅In₀.₂₅O₃ on BiGa₀.₇₅In₀.₂₅O₃(001)", "structure": "perovskite", "substrate": "BiGa₀.₇₅In₀.₂₅O₃", "face": "(001)", "method": {"program": "dft", "version": "0.2.0 for most permittivities and relaxations of superlattices", "settings": "PAW at 520 eV. Each layer is relaxed in r²SCAN as a strained bulk crystal. Its band edges are those of a dielectric-dependent hybrid, which is PBE0 with its share of exact exchange set once to the inverse of the layer's electronic permittivity in r²SCAN. r²SCAN adds the shifts from a finer k-mesh and from spin–orbit coupling. The potentials at the atoms of an r²SCAN superlattice line up the two layers, whose middles are held while the interfaces relax, and the barriers are the mean of its two interfaces'."}, "check_against_measurements": {"summary": "The barrier for holes was compared with five measured junctions (Schafranek et al., 2011; Treske et al., 2015; Baniecki et al., 2017; Kim et al., 2019; Hoffmann et al., 2026), which are too few for a verdict. Two of the five are photoemission values that their authors think 0.3 and 0.4 eV too small, and two more junctions were left out since laboratories disagree. Its mean error was 0.58 eV in a value, more than the measured values' mean size of 0.34 eV, and 0.43 eV in a change between two junctions, which beats predicting no change (0.73 eV) only through one of the five. Two barriers calculated as 1.1 eV were measured as 0.16 and 0.30 eV, and one calculated as −0.54 eV as 0.15 eV. HSE06, which hadn't been chosen beforehand, did better on the same five, with 0.37 eV in a value and 0.16 eV in a change. The barrier for electrons did worse than predicting no change, with a mean error of 1.2 eV on six junctions, whose values were derived from valence offsets and gaps, or from tunnelling fits that their authors call underestimates (Kim et al., 2017 and 2019; Cho et al., 2021). Alloys and the gaps are unchecked.", "properties": {"barrier for holes": {"bar": "missed, with too few cases, an error in a change of 0.43 eV, against a bar of 0.35 and 0.73 for predicting no change, and an error in a value of 0.58 eV, against a bar of 0.17", "least_change_taken_as_resolved": "0.75 eV"}}, "failed": {"barrier for electrons": "an error in a change of 0.83 eV, against a bar of 0.13 and 0.27 for predicting no change"}}, "warnings": "An alloy is one small ordered cell, the interfaces are undoped, and the atoms don't vibrate. Whether a layer could be grown, or would relax its strain, separate or take another structure, is untested. Each bulk layer keeps a centre of inversion, so a ferroelectric is calculated unpolarised. The superlattice's free planes can polarise. In five junctions with a titanate, barring their moves in the plane changed the r²SCAN line-up by up to 0.05 eV. Relaxed in the DFT code's r²SCAN, eleven alloys' lattice constants lay from 0.1% below to 0.8% above the interpolated ones, so an alloy's strains can be out by that much. Two B cations in equal amounts are in rock-salt order, whose gap may be far from a random alloy's. The layers share an AO plane at one interface and a BO₂ plane at the other, and the barriers are the mean of the two. Those planes leave no charge even where the cations' valences differ, so any electron gas is left out.", "definitions": "The barrier for electrons is the second layer's conduction edge less the first's, and that for holes is the first's valence edge less the second's. Of the four methods, the last is the result, and the only one that the check against measurements speaks of. The substrate only sets the lattice in the plane. Strain is positive under tension, against a lattice that in an alloy is interpolated linearly between calculated ones.", "barriers_from_the_first_layer_into_the_second_eV": {"r²SCAN": {"electrons": 1.943, "holes": -0.688}, "HSE06": {"electrons": 1.884, "holes": -0.867}, "dielectric-dependent hybrid": {"electrons": 1.841, "holes": -0.868}, "that hybrid with spin–orbit coupling": {"electrons": 1.275, "holes": -0.832}}, "calculated_alignment": "staggered (type II)", "layers": [{"material": "KNbO₃", "is_an_ordered_model_of_an_alloy": false, "strains_along_the_cell_vectors_in_the_plane_percent": [-1.59, -1.59], "principal_strains_in_the_plane_percent": [-1.59, -1.59], "strain_along_the_growth_percent": 0.62, "mean_bonds_A": {"Nb–O": 1.981}, "mean_B_O_B_angles_degrees": {"in the plane": 179.9, "across the plane": 180.0}, "electronic_permittivity_r2scan": 5.66, "share_of_exact_exchange": 0.177, "orbitals_of_the_edges_r2scan": {"valence": {"O 2p": 1.0}, "conduction": {"Nb 4d": 1.0}}, "gap_eV": {"r²SCAN": 1.988, "HSE06": 2.876, "dielectric-dependent hybrid": 3.003, "that hybrid with spin–orbit coupling": 2.959}, "structure_before_relaxing_A": {"symbols": ["O", "O", "O", "O", "O", "O", "O", "O", "O", "O", "O", "O", "Nb", "Nb", "Nb", "Nb", "K", "K", "K", "K"], "cell": [[5.562, 0.0, 0.0], [0.0, 5.562, 0.0], [0.0, 0.0, 8.069343]], "positions": [[1.25145, 1.52955, -0.201762], [4.03245, 1.25145, 0.201762], [1.52955, 4.31055, -0.201762], [4.31055, 4.03245, 0.201762], [0.278061, 0.0, 2.017336], [2.502939, 2.781, 2.017336], [1.25145, 1.52955, 4.236434], [4.03245, 1.25145, 3.832909], [1.52955, 4.31055, 4.236434], [4.31055, 4.03245, 3.832909], [-0.278061, 0.0, 6.052007], [3.059061, 2.781, 6.052007], [0.0, 0.0, 0.0], [2.781, 2.781, 0.0], [0.0, 0.0, 4.034672], [2.781, 2.781, 4.034672], [2.781, 0.0, 2.017336], [0.0, 2.781, 2.017336], [2.781, 0.0, 6.052007], [0.0, 2.781, 6.052007]]}, "structure_after_relaxing_A": {"symbols": ["O", "O", "O", "O", "O", "O", "O", "O", "O", "O", "O", "O", "Nb", "Nb", "Nb", "Nb", "K", "K", "K", "K"], "cell": [[5.562, 0.0, 0.0], [0.0, 5.562, 0.0], [0.0, 0.0, 8.041878]], "positions": [[1.389032, 1.391952, 8.041133], [4.170032, 1.389048, 0.000746], [1.391968, 4.172952, 8.041133], [4.172968, 4.170048, 0.000746], [0.000775, 9.1e-05, 2.01047], [2.780225, 2.781091, 2.01047], [1.389032, 1.391952, 4.021685], [4.170032, 1.389048, 4.020194], [1.391968, 4.172952, 4.021685], [4.172968, 4.170048, 4.020194], [5.561225, -9.1e-05, 6.031409], [2.781775, 2.780909, 6.031409], [-0.0, -0.0, 0.0], [2.781, 2.781, 0.0], [-0.0, -0.0, 4.020939], [2.781, 2.781, 4.020939], [2.780953, -0.000114, 2.01047], [4.7e-05, 2.780886, 2.01047], [2.781047, 0.000114, 6.031409], [-4.7e-05, 2.781114, 6.031409]]}}, {"material": "BiGa₀.₇₅In₀.₂₅O₃", "is_an_ordered_model_of_an_alloy": true, "strains_along_the_cell_vectors_in_the_plane_percent": [0.0, 0.0], "principal_strains_in_the_plane_percent": [-0.0, -0.0], "strain_along_the_growth_percent": 0.32, "mean_bonds_A": {"In–O": 2.149, "Ga–O": 2.01}, "mean_B_O_B_angles_degrees": {"in the plane": 148.6, "across the plane": 148.8}, "electronic_permittivity_r2scan": 6.06, "share_of_exact_exchange": 0.165, "orbitals_of_the_edges_r2scan": {"valence": {"O 2s": 0.006, "O 2p": 0.821, "Bi 6s": 0.157, "Bi 6p": 0.005}, "conduction": {"O 2s": 0.128, "O 2p": 0.201, "In 5s": 0.049, "Ga 4s": 0.065, "Bi 6s": 0.008, "Bi 6p": 0.547}}, "gap_eV": {"r²SCAN": 3.242, "HSE06": 3.894, "dielectric-dependent hybrid": 3.977, "that hybrid with spin–orbit coupling": 3.402}, "structure_before_relaxing_A": {"symbols": ["O", "O", "O", "O", "O", "O", "O", "O", "O", "O", "O", "O", "In", "Ga", "Ga", "Ga", "Bi", "Bi", "Bi", "Bi"], "cell": [[5.562, 0.0, 0.0], [0.0, 5.562, 0.0], [0.0, 0.0, 7.865]], "positions": [[1.25145, 1.52955, -0.196646], [4.03245, 1.25145, 0.196646], [1.52955, 4.31055, -0.196646], [4.31055, 4.03245, 0.196646], [0.27807, 0.0, 1.96625], [2.50293, 2.781, 1.96625], [1.25145, 1.52955, 4.129146], [4.03245, 1.25145, 3.735854], [1.52955, 4.31055, 4.129146], [4.31055, 4.03245, 3.735854], [-0.27807, 0.0, 5.89875], [3.05907, 2.781, 5.89875], [0.0, 0.0, 0.0], [2.781, 2.781, 0.0], [0.0, 0.0, 3.9325], [2.781, 2.781, 3.9325], [2.781, 0.0, 1.96625], [0.0, 2.781, 1.96625], [2.781, 0.0, 5.89875], [0.0, 2.781, 5.89875]]}, "structure_after_relaxing_A": {"symbols": ["O", "O", "O", "O", "O", "O", "O", "O", "O", "O", "O", "O", "In", "Ga", "Ga", "Ga", "Bi", "Bi", "Bi", "Bi"], "cell": [[5.562, 0.0, 0.0], [0.0, 5.562, 0.0], [0.0624, 0.006571, 7.890201]], "positions": [[1.241183, 1.73731, 7.429891], [3.72747, 1.099221, 0.264136], [1.89693, 4.46935, 7.626065], [4.383217, 3.831262, 0.46031], [0.558744, 0.105874, 2.071421], [2.272534, 2.941499, 2.023116], [1.124579, 1.662178, 4.273004], [3.980928, 1.204295, 3.527747], [1.643472, 4.364277, 4.362454], [4.499821, 3.906393, 3.617197], [5.065656, -0.099302, 5.81878], [3.351866, 2.627072, 5.867085], [-0.0, -0.0, 0.0], [2.781, 2.781, 0.0], [0.0312, 0.003286, 3.9451], [2.8122, 2.784286, 3.9451], [2.803176, -0.293519, 1.930393], [-0.050769, 2.570692, 2.100353], [2.821224, 0.300091, 5.959808], [0.113169, 2.99788, 5.789848]]}}], "superlattice": {"thicknesses_A": {"BiGa₀.₇₅In₀.₂₅O₃": 21.7, "KNbO₃": 26.1}, "atoms_held": [1, 3, 6, 8, 11, 14, 17, 20, 23, 26, 29, 31, 34, 36, 39, 42, 45, 48, 51, 53, 56, 59, 63, 66, 70, 73, 76, 79, 82, 85, 89, 92, 95, 98, 102, 105, 108, 111, 115, 118], "structure_before_relaxing_A": {"symbols": ["O", "O", "O", "O", "O", "O", "O", "O", "O", "O", "O", "O", "O", "O", "O", "O", "O", "O", "O", "O", "O", "O", "O", "O", "O", "O", "O", "O", "O", "O", "O", "O", "O", "In", "In", "In", "Ga", "Ga", "Ga", "Ga", "Ga", "Ga", "Ga", "Ga", "Bi", "Bi", "Bi", "Bi", "Bi", "Bi", "Bi", "Bi", "Bi", "Bi", "Bi", "O", "O", "O", "O", "O", "O", "O", "O", "O", "O", "O", "O", "O", "O", "O", "O", "O", "O", "O", "O", "O", "O", "O", "O", "O", "O", "O", "O", "O", "O", "O", "O", "O", "O", "O", "O", "O", "O", "O", "Nb", "Nb", "Nb", "Nb", "Nb", "Nb", "Nb", "Nb", "Nb", "Nb", "Nb", "Nb", "Nb", "K", "K", "K", "K", "K", "K", "K", "K", "K", "K", "K", "K", "K"], "cell": [[5.562, 0.0, 0.0], [0.0, 5.562, 0.0], [0.1716, 0.01807, 47.834156]], "positions": [[1.350383, 1.748809, 47.373846], [1.241183, 1.73731, 7.429891], [1.303583, 1.743881, 15.320092], [3.78987, 1.105792, 8.154337], [3.85227, 1.112363, 16.044538], [2.00613, 4.480849, 47.57002], [1.89693, 4.46935, 7.626065], [1.95933, 4.475921, 15.516266], [4.445617, 3.837833, 8.350511], [4.508017, 3.844404, 16.240712], [0.558744, 0.105874, 2.071421], [0.621144, 0.112445, 9.961622], [0.683544, 0.119016, 17.851823], [2.272534, 2.941499, 2.023116], [2.334934, 2.94807, 9.913317], [2.397334, 2.954641, 17.803518], [1.124579, 1.662178, 4.273004], [1.186979, 1.668749, 12.163205], [1.249379, 1.67532, 20.053406], [3.980928, 1.204295, 3.527747], [4.043328, 1.210866, 11.417948], [4.105728, 1.217437, 19.308149], [1.643472, 4.364277, 4.362454], [1.705872, 4.370848, 12.252655], [1.768272, 4.377419, 20.142856], [4.499821, 3.906393, 3.617197], [4.562221, 3.912964, 11.507398], [4.624621, 3.919535, 19.397599], [5.065656, 5.462698, 5.81878], [5.128056, 5.469269, 13.708981], [3.351866, 2.627072, 5.867085], [3.414266, 2.633643, 13.757286], [3.476666, 2.640214, 21.647487], [0.0, -0.0, 0.0], [0.0624, 0.006571, 7.890201], [0.1248, 0.013142, 15.780402], [2.8434, 2.787571, 7.890201], [2.9058, 2.794142, 15.780402], [0.0312, 0.003286, 3.9451], [0.0936, 0.009857, 11.835301], [0.156, 0.016428, 19.725502], [2.8122, 2.784286, 3.9451], [2.8746, 2.790857, 11.835301], [2.937, 2.797428, 19.725502], [2.803176, 5.268481, 1.930393], [2.865576, 5.275052, 9.820594], [2.927976, 5.281623, 17.710795], [5.511231, 2.570692, 2.100353], [5.573631, 2.577263, 9.990554], [0.074031, 2.583834, 17.880755], [2.821224, 0.300091, 5.959808], [2.883624, 0.306662, 13.850009], [0.113169, 2.99788, 5.789848], [0.175569, 3.004451, 13.680049], [0.237969, 3.011022, 21.57025], [1.560632, 1.410022, 23.707777], [1.560632, 1.410022, 31.749655], [1.560632, 1.410022, 39.791533], [4.341632, 1.407118, 23.709268], [4.341632, 1.407118, 31.751146], [4.341632, 1.407118, 39.793024], [4.170032, 1.389048, 0.000746], [1.563568, 4.191022, 23.707777], [1.563568, 4.191022, 31.749655], [1.563568, 4.191022, 39.791533], [4.344568, 4.188118, 23.709268], [4.344568, 4.188118, 31.751146], [4.344568, 4.188118, 39.793024], [4.172968, 4.170048, 0.000746], [0.172375, 0.018161, 25.718992], [0.172375, 0.018161, 33.76087], [0.172375, 0.018161, 41.802748], [2.951825, 2.799161, 25.718992], [2.951825, 2.799161, 33.76087], [2.951825, 2.799161, 41.802748], [1.560632, 1.410022, 27.730207], [1.560632, 1.410022, 35.772085], [1.560632, 1.410022, 43.813963], [4.341632, 1.407118, 27.728716], [4.341632, 1.407118, 35.770594], [4.341632, 1.407118, 43.812472], [1.563568, 4.191022, 27.730207], [1.563568, 4.191022, 35.772085], [1.563568, 4.191022, 43.813963], [4.344568, 4.188118, 27.728716], [4.344568, 4.188118, 35.770594], [4.344568, 4.188118, 43.812472], [0.170825, 0.017979, 21.698053], [0.170825, 0.017979, 29.739931], [0.170825, 0.017979, 37.781809], [0.170825, 0.017979, 45.823687], [2.953375, 2.798979, 29.739931], [2.953375, 2.798979, 37.781809], [2.953375, 2.798979, 45.823687], [0.1716, 0.01807, 23.708522], [0.1716, 0.01807, 31.7504], [0.1716, 0.01807, 39.792278], [2.9526, 2.79907, 23.708522], [2.9526, 2.79907, 31.7504], [2.9526, 2.79907, 39.792278], [2.781, 2.781, -0.0], [0.1716, 0.01807, 27.729461], [0.1716, 0.01807, 35.771339], [0.1716, 0.01807, 43.813217], [2.9526, 2.79907, 27.729461], [2.9526, 2.79907, 35.771339], [2.9526, 2.79907, 43.813217], [2.952553, 0.017956, 25.718992], [2.952553, 0.017956, 33.76087], [2.952553, 0.017956, 41.802748], [0.171647, 2.798956, 25.718992], [0.171647, 2.798956, 33.76087], [0.171647, 2.798956, 41.802748], [2.952647, 0.018184, 21.698053], [2.952647, 0.018184, 29.739931], [2.952647, 0.018184, 37.781809], [2.952647, 0.018184, 45.823687], [0.171553, 2.799184, 29.739931], [0.171553, 2.799184, 37.781809], [0.171553, 2.799184, 45.823687]]}, "structure_after_relaxing_A": {"symbols": ["O", "O", "O", "O", "O", "O", "O", "O", "O", "O", "O", "O", "O", "O", "O", "O", "O", "O", "O", "O", "O", "O", "O", "O", "O", "O", "O", "O", "O", "O", "O", "O", "O", "In", "In", "In", "Ga", "Ga", "Ga", "Ga", "Ga", "Ga", "Ga", "Ga", "Bi", "Bi", "Bi", "Bi", "Bi", "Bi", "Bi", "Bi", "Bi", "Bi", "Bi", "O", "O", "O", "O", "O", "O", "O", "O", "O", "O", "O", "O", "O", "O", "O", "O", "O", "O", "O", "O", "O", "O", "O", "O", "O", "O", "O", "O", "O", "O", "O", "O", "O", "O", "O", "O", "O", "O", "O", "Nb", "Nb", "Nb", "Nb", "Nb", "Nb", "Nb", "Nb", "Nb", "Nb", "Nb", "Nb", "Nb", "K", "K", "K", "K", "K", "K", "K", "K", "K", "K", "K", "K", "K"], "cell": [[5.562, 0.0, 0.0], [0.0, 5.562, 0.0], [0.1716, 0.01807, 47.834156]], "positions": [[1.326712, 1.759607, 47.814088], [1.241183, 1.73731, 7.429891], [1.300493, 1.756542, 15.31877], [3.78987, 1.105792, 8.154337], [3.832209, 1.083014, 16.006522], [1.996636, 4.489661, 47.860551], [1.89693, 4.46935, 7.626065], [1.963264, 4.487658, 15.581296], [4.445617, 3.837833, 8.350511], [4.466213, 3.889947, 16.251895], [0.513378, 0.121952, 2.14729], [0.621144, 0.112445, 9.961622], [0.648688, 0.197899, 17.827664], [2.351047, 2.959565, 2.12824], [2.334934, 2.94807, 9.913317], [2.491042, 2.910021, 17.782182], [1.15291, 1.673547, 4.315647], [1.186979, 1.668749, 12.163205], [1.275985, 1.68033, 19.909946], [4.021528, 1.233427, 3.610171], [4.043328, 1.210866, 11.417948], [4.216909, 1.253088, 19.382966], [1.697458, 4.423707, 4.345105], [1.705872, 4.370848, 12.252655], [1.603123, 4.238858, 19.987933], [4.509438, 3.904795, 3.70411], [4.562221, 3.912964, 11.507398], [4.58749, 3.910651, 19.639819], [5.071965, 5.465687, 5.851128], [5.128056, 5.469269, 13.708981], [3.361726, 2.648834, 5.918693], [3.414266, 2.633643, 13.757286], [3.063481, 2.769577, 21.736795], [-0.004663, -0.050153, 0.003818], [0.0624, 0.006571, 7.890201], [0.1187, 0.015795, 15.770861], [2.8434, 2.787571, 7.890201], [2.931426, 2.775946, 15.781438], [0.002286, -0.001311, 3.994638], [0.0936, 0.009857, 11.835301], [0.178303, 0.059661, 19.770562], [2.834347, 2.784802, 4.01445], [2.8746, 2.790857, 11.835301], [2.970937, 2.719531, 19.736796], [2.703299, 5.221501, 2.06838], [2.865576, 5.275052, 9.820594], [2.945726, 5.222744, 17.618934], [5.49798, 2.494806, 2.135379], [5.573631, 2.577263, 9.990554], [0.203971, 2.528794, 17.994506], [2.804562, 0.296073, 5.978946], [2.883624, 0.306662, 13.850009], [0.081225, 2.997881, 5.799851], [0.175569, 3.004451, 13.680049], [0.332035, 3.156926, 21.409869], [1.581587, 1.367576, 23.674924], [1.560632, 1.410022, 31.749655], [1.602093, 1.400045, 39.773275], [4.334338, 1.384712, 23.779621], [4.341632, 1.407118, 31.751146], [4.37267, 1.42477, 39.786237], [3.888425, 1.227855, 0.402664], [1.508399, 4.113603, 23.631201], [1.563568, 4.191022, 31.749655], [1.601654, 4.195666, 39.77504], [4.330596, 4.178083, 23.794438], [4.344568, 4.188118, 31.751146], [4.372695, 4.171127, 39.787606], [4.373968, 3.850456, 0.446172], [0.22135, 0.004566, 25.720674], [0.172375, 0.018161, 33.76087], [0.196703, 0.020081, 41.75872], [2.922783, 2.795327, 25.744774], [2.951825, 2.799161, 33.76087], [2.940514, 2.797333, 41.786476], [1.597236, 1.391124, 27.756024], [1.560632, 1.410022, 35.772085], [1.556834, 1.423627, 43.814921], [4.385761, 1.423863, 27.722548], [4.341632, 1.407118, 35.770594], [4.325981, 1.412056, 43.748576], [1.590945, 4.20261, 27.754893], [1.563568, 4.191022, 35.772085], [1.549592, 4.170006, 43.808794], [4.375215, 4.186855, 27.729346], [4.344568, 4.188118, 35.770594], [4.315717, 4.201193, 43.740942], [0.040841, -0.112417, 21.74812], [0.170067, 0.017478, 29.744728], [0.170825, 0.017979, 37.781809], [0.09012, 0.000312, 45.719506], [2.965094, 2.796887, 29.757029], [2.953375, 2.798979, 37.781809], [3.06964, 2.793379, 45.856407], [0.18543, 0.11772, 23.755202], [0.1716, 0.01807, 31.7504], [0.109871, 0.02383, 39.811655], [2.996988, 2.872982, 23.668094], [2.9526, 2.79907, 31.7504], [2.892718, 2.804262, 39.728789], [2.745509, 2.740069, -0.084639], [0.116432, 0.018401, 27.760609], [0.1716, 0.01807, 35.771339], [0.229534, 0.030279, 43.841468], [2.891222, 2.79862, 27.706869], [2.9526, 2.79907, 35.771339], [3.017105, 2.812332, 43.694394], [2.949284, 0.028959, 25.738008], [2.952553, 0.017956, 33.76087], [2.95199, 0.023198, 41.770815], [0.169027, 2.822414, 25.732814], [0.171647, 2.798956, 33.76087], [0.180933, 2.803619, 41.772372], [2.975147, 0.092258, 21.647138], [2.943868, 0.018202, 29.749413], [2.952647, 0.018184, 37.781809], [2.967621, 0.04065, 45.752871], [0.162724, 2.79927, 29.748023], [0.171553, 2.799184, 37.781809], [0.186897, 2.82038, 45.75841]]}}, "run_times": ["r²SCAN relaxation of a strained layer in the DFT code, 4 runs (20 atoms): 27 to 117 s each on 16 vCPUs (AMD EPYC, Intel Xeon).", "r²SCAN bands and permittivity of a strained layer in the DFT code, 2 runs (20 atoms): 64 to 147 s each on 16 vCPUs (Intel Xeon).", "r²SCAN, HSE06, dielectric-dependent hybrid and spin–orbit levels of a strained layer in the DFT code, 2 runs (20 atoms): 128 to 178 s each on 16 vCPUs (AMD EPYC, Intel Xeon).", "r²SCAN relaxation of the superlattice (120 atoms): 409 s on 16 vCPUs (Intel Xeon)."]}